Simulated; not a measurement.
{"formula": "Tl4Sb2S5", "space_group": "Cm", "property": "relaxed structure and formation energy", "method": {"name": "r²SCAN+rVV10", "program": "our DFT code"}, "notes": ["A learned potential took the relaxation's first steps, and DFT finished it. No distortion of lower symmetry was looked for, except any that an order of spins or orbitals brings, so the crystal may be unstable against one.", "The values with spin–orbit coupling rest on a further run, with no atom moved. All the others leave it out. In our tests on six compounds, our DFT code and VASP differed by 0.01 eV per atom on average in the coupling's effect on the formation energy.", "The hull is built from a list of measured and predicted phases of these elements, in the same method. Most of those were relaxed by a learned potential and then loosely by DFT, which in a few left the potential's cell as it was.", "Without spin–orbit coupling, which lowers free atoms of Tl, Pb, Bi and Po, the cohesive energy is too high.", "A label such as Tl1 counts that element's sites, in the structure's order.", "The formation energy is relative to hcp Tl, rhombohedral Sb and orthorhombic S₈.", "Our list of phases has no other structure of this formula, so none was compared.", "Without spin–orbit coupling, a narrow gap in r²SCAN+rVV10 of a compound of Sb, Te, Hg or Tl can be too wide as well as too narrow."], "structure": {"cell": {"a": 9.893, "b": 7.46, "c": 8.921, "beta": 109.28}, "sites": [["Tl", "2a", 0, 0, 0], ["Tl", "2a", 0.0071, 0, 0.5658], ["Tl", "2a", 0.2616, 0, 0.387], ["Tl", "2a", 0.5873, 0, 0.6754], ["Sb", "2a", 0.3466, 0, 0.9195], ["Sb", "2a", 0.6254, 0, 0.3034], ["S", "2a", 0.6152, 0, 0.0216], ["S", "4b", 0.3256, 0.2436, 0.732], ["S", "4b", 0.4602, 0.2464, 0.2764]], "relaxed_in": "r²SCAN+rVV10", "before_relaxation": {"source": "a calculated one from the Alexandria database", "space_group": "Cm", "cell": {"a": 10.49, "b": 7.559, "c": 9.028, "beta": 108.46}, "sites": [["Tl", "2a", 0, 0, 0], ["Tl", "2a", 0.0146, 0, 0.5569], ["Tl", "2a", 0.2744, 0, 0.3923], ["Tl", "2a", 0.608, 0, 0.6856], ["Sb", "2a", 0.3488, 0, 0.9096], ["Sb", "2a", 0.6116, 0, 0.2985], ["S", "2a", 0.6015, 0, 0.0174], ["S", "4b", 0.3347, 0.2451, 0.7276], ["S", "4b", 0.4565, 0.2458, 0.2771]]}}, "values": {"formation_energy_eV_per_atom": -0.381, "energy_above_hull_meV_per_atom": 43, "cohesive_energy_eV_per_atom": 3.14, "band_gap_eV": 1.05, "gap_is_direct": false, "least_direct_gap_eV": 1.47, "density_g_per_cm3": 6.53, "volume_Å3_per_atom": 28.25, "magnetic_order": "none", "formation_energy_with_spin_orbit_eV_per_atom": -0.326, "band_gap_with_spin_orbit_eV": 0.97, "least_direct_gap_with_spin_orbit_eV": 1.27, "dimensions_of_bonding": 3, "is_polar": true, "nearest_neighbours_Å": {"Sb–S": 2.42, "Tl–S": 2.95}, "neighbours": {"Tl1": "4 S (2 at 3.10 and 2 at 3.23 Å), 1 Tl at 3.57 Å and 1 Sb at 3.73 Å [TlS₄, all to one side, with angles of 72, 76, 93 and 140°; 3 more S at 3.88 to 3.89 Å]", "Tl2": "6 S (2 at 3.11, 2 at 3.29 and 2 at 3.51 Å), 1 Tl at 3.40 Å and 2 Sb at 3.73 and 3.77 Å [distorted TlS₆ trigonal prism]", "Tl3": "6 S (2 at 3.08, 2 at 3.39 and 2 at 3.45 Å) and 3 Tl (2 at 3.40 and 1 at 3.57 Å)", "Tl4": "5 S (2 at 2.95, 1 at 3.01 and 2 at 3.34 Å), 1 Tl at 3.40 Å and 1 Sb at 3.46 Å [2 more S at 3.83 Å]", "Sb1": "3 S (2 at 2.43 and 1 at 2.51 Å), 1 Sb at 3.62 Å and 3 Tl (1 at 3.72, 1 at 3.73 and 1 at 3.77 Å)", "Sb2": "3 S (2 at 2.42 and 1 at 2.48 Å), 2 Tl at 3.46 and 3.73 Å and 1 Sb at 3.62 Å", "S1": "2 Sb at 2.48 and 2.51 Å (93° apart) and 1 Tl at 3.01 Å", "S2": "1 Sb at 2.43 Å and 6 Tl at 2.95 to 3.51 Å", "S3": "1 Sb at 2.42 Å and 4 Tl at 3.08 to 3.39 Å"}, "lowest_mixture_of_other_formulas": [{"formula": "Tl3SbS3", "space_group": "R3m", "share_of_atoms": 0.636, "formation_energy_eV_per_atom": -0.427, "structure_is_from": "the Materials Project"}, {"formula": "TlSbS2", "space_group": "P-1", "share_of_atoms": 0.364, "formation_energy_eV_per_atom": -0.419}], "energy_above_that_mixture_meV_per_atom": 43}, "notes_on_the_results": {"notes": ["Through its 4 to 6 S, each Tl shares faces with 0 to 1 Tl and 0 to 1 Sb, edges with 4 to 8 Tl and 0 to 2 Sb, and corners with 6 to 10 Tl (Tl–S–Tl 101 to 161°) and 2 to 4 Sb. Through its 3 S, Sb1 shares a face with 1 Tl, edges with 2 Tl, and corners with 6 Tl and 1 Sb (Sb–S–Sb 93°). Through its 3 S, Sb2 shares an edge with 1 Tl, and corners with 7 Tl and 1 Sb (Sb–S–Sb 93°).", "No moments survive from a start with parallel spins.", "The band gap is indirect, from a point near k = (0.82, 0, −0.29) to Γ. The least direct gap lies at a point near k = (0.67, 0, 0.03). Here k is in the reciprocal axes of the conventional cell."], "on_the_method": {"known_error": "On compounds with a large volume per atom in our tests, it missed measured formation enthalpies by 0.06 eV per atom and volumes by 1.7% on average. Its competing phases and elements may have used any of our builds. Put on one zero, their energies agreed within 0.13 meV per atom in nine of ten, but about one magnetic run in fifty ended in another state."}}, "run_times": {"relaxation_and_ground_state": ["The learned potential PET-MAD, first guess at the structure, which DFT may not use (11 atoms): 13 s on 4 vCPUs (AMD EPYC).", "Our DFT code, r²SCAN+rVV10 single point, 2 runs (11 atoms, 30 k-points): 9 s (spin-polarised) and 12 s on 4 vCPUs.", "Our DFT code, r²SCAN+rVV10 relaxation, 2 runs (11 atoms): 23 s (147 k-points, 2 steps) and 56 s (30 k-points, 10 steps) on 4 vCPUs.", "Our DFT code, r²SCAN+rVV10 single point with band energies, 4 runs (11 atoms, 36 k-points): from 13 s (bands at 15 k-points) to 22 s (bands at 76 k-points) on 4 vCPUs (Intel Xeon 6975P-C), summing to 71 s.", "Our DFT code, r²SCAN+rVV10+SOC single point with band energies (11 atoms, 30 k-points, bands at 13 k-points): 15 s on 16 vCPUs (Intel Xeon).", "Together these used 16 vCPU-minutes."]}}